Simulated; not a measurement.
{"formula": "BaAg2O4", "space_group": "I4_1/a", "property": "lattice thermal conductivity", "of": {"temperature_K": 600}, "method": {"name": "the phonons' Boltzmann equation with three-phonon, four-phonon and isotope scattering, and wave-like tunnelling between branches, on forces from r²SCAN", "program": "The DFT code, phono3py 4.13 and FourPhonon 1.3, with our own scripts for the force constants", "known_error": "In our test of r²SCAN near 300 K on 44 crystals that are bonded in three dimensions, it lay typically 13% above single crystals' measured values and 50% above polycrystals', and one in ten was off by a factor of 2."}, "notes": ["The crystal is taken as perfectly ordered, and any mixing of its elements on one kind of site, as in a solid solution, would usually lower the conductivity, and greatly if their masses differ widely.", "The conductivity is a mean over directions, for the perfect lattice as it is at 0 K, whether or not that survives to this temperature.", "The force constants were fitted to the forces in 100 randomly displaced supercells, with Born charges found by perturbation theory with r²SCAN.", "The strongest bonds set the cubic forces' share, which says little of a loosely held atom.", "The carriers' medians are weighted by the heat that each mode carries, and that of the free path needn't be the product of the other two. These medians follow whichever modes still carry the heat, so more scattering can raise them.", "Branches are counted from the lowest at each wavevector.", "The phonons' mesh has 490 wavevectors, and a listed mode's share of the heat is that of all its equivalent wavevectors together. The modes nearest Γ also stand for the longer waves that the mesh misses, so their shares, and those of the lowest frequencies, depend on the mesh.", "Tunnelling between branches is in the conductivity, and is left out of the shares of the heat and of the medians.", "Wavevectors q are in the reciprocal axes of the conventional cell.", "The remaining notes are on the crystal's structure and ground state.", "In our tests on oxides and fluorides of Cu or Ag that is beyond divalent, the gap in r²SCAN was typically 45 to 65% narrower than HSE06's, which may itself be too wide."], "structure": {"origin_choice": 2, "cell": {"a": 6.41, "c": 10.29}, "sites": [["Ag", "8c", 0, 0, 0], ["Ba", "4b", 0, 0.25, 0.625], ["O", "16f", 0.1413, 0.0159, 0.8267]], "relaxed_in": "r²SCAN", "starting_structure": "a calculated one from the Open Quantum Materials Database"}, "values": {"conductivity_W_per_m_K": 4.7, "conductivity_by_axis_W_per_m_K": {"a": 4.5, "b": 4.5, "c": 5.0}, "isotopically_pure_conductivity_W_per_m_K": 4.7, "conductivity_in_100_nm_grains_W_per_m_K": 3.4, "conductivity_by_axis_within_one_100_nm_grain_W_per_m_K": {"a": 3.3, "b": 3.3, "c": 3.6}, "frequency_below_which_heat_is_carried_in_100_nm_grains_cm-1": {"50%": 59, "90%": 139}, "percent_of_heat_by_the_lowest_three_branches_in_100_nm_grains": 69, "lattice_thermal_diffusivity_mm2_per_s": 1.8, "isochoric_heat_capacity_MJ_per_m3_K": 2.59, "heat_carriers": {"median_free_path_nm": 33, "median_speed_km_per_s": 2.3, "median_lifetime_ps": 12, "percent_of_heat_capacity_that_carries_half_the_heat": 1.1}, "frequency_below_which_heat_is_carried_cm-1": {"50%": 48, "90%": 117}, "percent_of_heat_by_frequency_cm-1": {"0 to 20": 10, "20 to 40": 25, "40 to 60": 27, "60 to 80": 15, "80 to 100": 9, "100 to 120": 4, "120 to 140": 3, "140 to 160": 1, "160 to 180": 1, "over 180": 5}, "percent_of_heat_by_branch": {"1": 30, "2": 22, "3": 25, "4": 5, "5": 3, "6": 2, "7 to 42": 13}, "modes_that_carry_the_most_heat": [{"branch": 3, "at": "q = (1/7, 0, 1/5)", "equivalent_wavevectors": 8, "frequency_cm-1": 48, "speed_km_per_s": 5.1, "lifetime_ps": 15, "percent_of_heat": 4.6}, {"branch": 3, "at": "q = (1/7, 0, 0)", "equivalent_wavevectors": 4, "frequency_cm-1": 32, "speed_km_per_s": 4.3, "lifetime_ps": 28, "percent_of_heat": 3.8}, {"branch": 1, "at": "q = (1/7, 0, 0)", "equivalent_wavevectors": 4, "frequency_cm-1": 14, "speed_km_per_s": 2.8, "lifetime_ps": 52, "percent_of_heat": 3.0}, {"branch": 2, "at": "q = (1/7, 0, 0)", "equivalent_wavevectors": 4, "frequency_cm-1": 17, "speed_km_per_s": 2.3, "lifetime_ps": 71, "percent_of_heat": 2.6}, {"branch": 1, "at": "q = (1/7, 0, 1/5)", "equivalent_wavevectors": 8, "frequency_cm-1": 20, "speed_km_per_s": 2.4, "lifetime_ps": 41, "percent_of_heat": 2.6}, {"branch": 3, "at": "q = (1/7, 1/7, 1/5)", "equivalent_wavevectors": 8, "frequency_cm-1": 57, "speed_km_per_s": 4.6, "lifetime_ps": 11, "percent_of_heat": 2.5}, {"branch": 2, "at": "q = (1/7, 0, 1/5)", "equivalent_wavevectors": 8, "frequency_cm-1": 26, "speed_km_per_s": 2.6, "lifetime_ps": 30, "percent_of_heat": 2.4}, {"branch": 3, "at": "q = (0, 0, 1/5)", "equivalent_wavevectors": 2, "frequency_cm-1": 39, "speed_km_per_s": 5.9, "lifetime_ps": 23, "percent_of_heat": 2.3}], "heat_capacity_weighted_anharmonic_linewidth_percent_of_frequency": 3.5, "cubic_forces_at_classical_thermal_displacements_percent_of_harmonic": 23, "four_phonon_percent_of_heat_carrying_phonons_scattering": 9, "tunnelling_percent_of_conductivity": 8}, "ground_state": {"method": "r²SCAN", "program": "dft", "energy_above_hull_meV_per_atom": 0, "magnetic_order": "none"}, "notes_on_the_results": {"notes": ["The conductivity would be 10% higher without four-phonon scattering, and unchanged in the relaxation-time approximation.", "Our own correction for the longest sound waves, which phono3py's mesh samples poorly, gives 12% of the conductivity.", "The grains' walls are taken to scatter every phonon. The conductivity in grains includes 0.38 W/(m K) of tunnelling, which was calculated again with the walls' scattering added to the modes' widths. The values by axis within one grain include tunnelling.", "Tunnelling isn't calculated again for the mean values without four-phonon scattering and with one isotope of each element, but is held at 0.38 W/(m K).", "By the fitted force constants, the lowest optical mode at Γ is 102 cm⁻¹, with 52% of its kinetic energy on Ag and 41% on Ba; and the lowest mode of the waves that double the cell, at q = (1/2, 0, 1/2), is 55 cm⁻¹, moving the atoms mostly perpendicular to c, with 61% of its kinetic energy on Ba, 24% on Ag and 15% on O. A mode can be low because its atoms are heavy, so these shares needn't show which atom is held most loosely.", "A separate calculation of its harmonic spectrum, by frozen waves, found no imaginary mode at its own wavevectors."]}, "run_times": {"this_property": ["Drawing of randomly displaced supercells: 2 s on 4 vCPUs (AMD EPYC).", "r²SCAN single point, 102 runs: from 8 s (42 atoms, 12 k-points) to 31 s (70 atoms, 9 k-points) on 16 vCPUs, summing to 25 min.", "r²SCAN single point, 2 runs (42 atoms, 9 k-points): 17 to 24 s each on 4 vCPUs (AMD EPYC).", "r²SCAN DFPT permittivity and Born charges with their ground state (14 atoms, 5×5×5 k-mesh, further k-points of its own for the field's response): 12 s on 16 vCPUs (AMD EPYC).", "phono3py and FourPhonon, phonon Boltzmann transport with three-phonon scattering and randomly sampled four-phonon processes, after a fit of force constants to given forces (14 atoms, 490 three-phonon q-points): 5.0 min on 16 vCPUs (AMD EPYC).", "Together these used 8.2 vCPU-hours."]}}